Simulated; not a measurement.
{"formula": "Al(OH)3", "space_group": "P2_1/c", "property": "band gap", "method": {"name": "HSE06, without phonons or spin–orbit coupling, but for the values that name the coupling", "program": "dft"}, "values": {"band_gap_eV": 7.59, "gap_type": "direct", "valence_top_at": "Γ", "conduction_bottom_at": "Γ", "least_direct_gap_eV": 7.59, "band_gap_with_spin_orbit_eV": 7.59}, "structure": {"cell": {"a": 4.814, "b": 8.611, "c": 5.038, "beta": 107.03}, "sites": [["Al", "4e", 0.027, 0.1659, 0.0431], ["O", "4e", 0.1781, 0.669, 0.188], ["O", "4e", 0.2297, 0.5177, 0.6941], ["O", "4e", 0.2593, 0.1971, 0.8094], ["H", "4e", 0.2245, 0.5399, 0.8821], ["H", "4e", 0.3853, 0.1162, 0.7764], ["H", "4e", 0.3868, 0.6805, 0.2539]], "relaxed_in": "r²SCAN+rVV10", "starting_structure": "a calculated one from the Materials Project"}, "ground_state": {"method": "r²SCAN+rVV10", "program": "dft", "energy_above_hull_meV_per_atom": 15, "band_gap_eV": 6.34, "magnetic_order": "none"}, "notes_on_the_results": {"notes": ["Spin–orbit coupling doesn't change the gap in r²SCAN on this structure, and so is taken not to change HSE06's.", "The remaining notes are on the crystal's structure and ground state.", "The crystal lies 15 meV per atom above another structure of this formula, one from the Materials Project in space group P2_12_12_1."], "on_the_method": {"known_error": "In our tests on 19 crystals other than halides to which it gave over 6 eV, HSE06 missed the measured gap, mostly an edge of absorption, by 0.65 eV on average, and was usually too narrow."}}, "run_times": {"this_property": ["HSE06 single point with band energies (28 atoms, 32 k-points, bands at 1 k-point): 14 s on 16 vCPUs (AMD EPYC).", "r²SCAN single point (28 atoms, 48 k-points): 9 s on 4 vCPUs (AMD EPYC).", "r²SCAN single point (28 atoms, 210 k-points): 8 s on 16 vCPUs (AMD EPYC).", "r²SCAN single point with band energies (28 atoms, 48 k-points, bands at 120 k-points): 9 s on 16 vCPUs (AMD EPYC).", "r²SCAN single point with band energies (28 atoms, 48 k-points, bands at 15 k-points): 10 s on 4 vCPUs (Intel Xeon).", "r²SCAN+SOC single point with band energies (28 atoms, 48 k-points, with a search for the band edges over many further k-points): 11 s on 16 vCPUs (AMD EPYC).", "Together these used 12 vCPU-minutes.", "Of these, the runs added for a study of the band edges with spin–orbit coupling (methods run: r²SCAN, r²SCAN+SOC) used 8.7 vCPU-minutes.", "A calculation may also rest on runs that weren't added for it."]}}